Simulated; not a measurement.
{"formula": "TlInSe2", "space_group": "I4/mcm", "property": "the elastic constants, and the bulk, shear and Young's moduli", "method": {"name": "small strains, starting from the crystal as relaxed in LDA", "program": "our DFT code", "run_in": "LDA", "as_run": ["Our DFT code strained the relaxed crystal, in LDA."], "in_general": "The cell is strained slightly along each independent direction, its atoms are relaxed, and the elastic constants are read from the stresses, in the ground state's own method and magnetic order. The moduli are Hill's means for a dense polycrystal at 0 K. They say how a perfect crystal gives at first, and nothing of when it yields or breaks. Our DFT code, VASP or ABINIT gives the forces and stresses, and our own scripts fit the constants to them. Outside our DFT code they also relax the atoms, and they correct VASP's stress for its cutoff."}, "notes": ["Our DFT code strained the relaxed crystal, in LDA."], "values": {"bulk_modulus_in_GPa": 35, "shear_modulus_in_GPa": 17, "Young's_modulus_in_GPa": 44}, "structure": {"cell": {"a": 7.86, "c": 6.725}, "sites": [["Tl", "4a", 0, 0, 0.25], ["In", "4b", 0, 0.5, 0.25], ["Se", "8h", 0.1783, 0.6783, 0]], "relaxed_in": "LDA", "starting_structure": "a measured one from the Crystallography Open Database"}, "notes_on_the_results": {"notes": ["Elastic constants in GPa (atoms relaxed under strains of about 1%, x along a and y in the plane of a and b): C₁₁ = 53.9, C₁₂ = 21.7, C₁₃ = 22.1, C₃₃ = 86.0, C₄₄ = 15.3, C₆₆ = 13.8.", "A polycrystal, by Hill's mean: bulk modulus 35.4 GPa, shear modulus 16.9 GPa, Young's modulus 43.8 GPa, Poisson's ratio 0.29."]}, "run_times": {"this_calculation": ["Our DFT code, LDA relaxation in a fixed cell for the elastic constants, 4 runs (8 atoms, 11×11×11 k-mesh): from 56 s (3 steps) to 2.5 min (6 steps) on 16 vCPUs (Intel Xeon), summing to 5.9 min."]}}